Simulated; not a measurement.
{"formula": "CaAg2RuF8", "space_group": "P2/m", "property": "a calculation that gave no result", "of": {"calculation": "magnetocrystalline anisotropy", "settings": {"functional": "r2SCAN", "self-consistent": false}}, "method": {"name": "magnetocrystalline anisotropy, for the crystal as relaxed in r²SCAN", "program": "dft"}, "notes": ["The remaining notes are on the crystal's structure and ground state.", "r²SCAN can choose the wrong magnetic order, or give one to a crystal that really has none."], "caution": "The crystal's structure or ground state is in some doubt; see the notes after the results.", "structure": {"cell": {"a": 4.362, "b": 7.057, "c": 5.662, "beta": 94.44}, "sites": [["Ag", "2i", 0, 0.2517, 0], ["Ca", "1g", 0.5, 0, 0.5], ["Ru", "1h", 0.5, 0.5, 0.5], ["F", "2m", 0.0698, 0, 0.2659], ["F", "2n", 0.1357, 0.5, 0.2971], ["F", "4o", 0.3849, 0.2872, 0.6996]], "relaxed_in": "r²SCAN", "starting_structure": "a calculated one from the Alexandria database"}, "ground_state": {"method": "r²SCAN", "program": "dft", "energy_above_hull_meV_per_atom": 64, "magnetic_order": "antiferromagnetic"}, "notes_on_the_results": {"notes": ["The anisotropy is not settled, since second variation couldn't be solved, and self-consistent runs alone aren't made for an order of so low a symmetry. The finest k-mesh has 54 points, with a smearing of 0.05 eV.", "The remaining notes are on the crystal's structure and ground state.", "The crystal's relaxation moved far from the starting structure.", "Without a U, the gap in r²SCAN of a compound with moments on an open d shell can be several times too narrow.", "The ground state leaves out spin–orbit coupling, which is strong on Ru, and can change or remove the moments, and with them the order and any gap."]}, "run_times": {"this_calculation": ["r²SCAN single point with force-theorem magnetic anisotropy, stopped by an error (24 atoms, 54 k-points, spin-polarised): 58 s on 16 vCPUs (AMD EPYC).", "r²SCAN single point (24 atoms, 54 k-points, spin-polarised): 27 s on 16 vCPUs (AMD EPYC).", "pymatgen, Ewald sums of magnetic dipoles: 1 s on 4 vCPUs (AMD EPYC).", "Together these used 23 vCPU-minutes."]}}